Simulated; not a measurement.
{"formula": "PrZr2F11", "space_group": "Ibam", "property": "phonon spectrum", "method": {"name": "harmonic phonons by finite displacements in r²SCAN", "program": "Our DFT code for the forces and phonopy 4.13 for the interpolation, with our own scripts for the force constants and sums", "known_error": "In our tests of r²SCAN on insulators without moments, the highest optical frequency at Γ, without any longitudinal shift, was typically 1.3% from the measured one (91 crystals) and the entropy at 298 K 1.2% (62), with nine in ten within about 6 and 4%, but one soft polar mode was 30% too low."}, "notes": ["The force constants are from frozen waves at 5 distinct wavevectors, on a superlattice that is at least 15 Å across.", "The LO–TO splitting is from Born charges and ε∞ found by perturbation theory in our DFT code with r²SCAN.", "The optical frequencies at Γ are without the shift of the longitudinal modes.", "The sums over the modes are given whether or not the crystal survives to each temperature, and leave out anharmonicity and thermal expansion.", "The sums also lack the part of the 4f electrons that are held in the core.", "An instability between the calculated wavevectors could be missed, as could a weak one to a uniform strain.", "The Debye temperature is that of a Debye spectrum with the same mean frequency, and can lie far from the usual one, which rests on the sound waves.", "The dispersion's lines are in the reciprocal axes of the conventional cell, and run from Γ up to the wave that doubles the primitive cell. A point with * is interpolated, which is least sure for the lowest branches, and can make a real mode imaginary. At ζ = 0 the longitudinal modes have their shift for that direction.", "Wavevectors q are in the reciprocal axes of the conventional cell.", "Our tests of these vibrations against measurement had no crystal with a partly filled 4f shell in the core.", "The remaining notes are on the crystal's structure and ground state.", "Pr is calculated as trivalent, with its 4f electrons held in the core, so their moment and levels are left out. Its PAW file is pslibrary's, regenerated with an added f projector that was set by agreement with VASP.", "Pr's filled 4f level can really lie above the anions' bands, and narrow the gap greatly.", "The gap in r²SCAN is usually too narrow, unless a real 4f level lies inside it."], "structure": {"cell": {"a": 7.801, "b": 10.098, "c": 11.017}, "sites": [["Pr", "4a", 0, 0, 0.25], ["Zr", "8j", 0.1329, 0.3193, 0], ["F", "4d", 0.5, 0, 0], ["F", "8j", 0.13, 0.7193, 0], ["F", "16k", 0.1028, 0.1858, 0.1365], ["F", "16k", 0.2353, 0.0766, 0.3714]], "relaxed_in": "r²SCAN", "starting_structure": "a measured one from the Crystallography Open Database"}, "values": {"has_imaginary_modes": false, "highest_frequency_cm-1": 649, "optical_frequencies_at_gamma_cm-1": [32, 52, 53, 73, 85, 93, 98, 99, 101, 102, 106, 106, 109, 114, 118, 126, 130, 134, 142, 145, 150, 163, 169, 172, 177, 184, 184, 189, 194, 196, 203, 206, 210, 212, 215, 218, 226, 227, 230, 233, 252, 254, 259, 261, 266, 267, 276, 277, 288, 291, 310, 312, 315, 323, 323, 325, 351, 356, 359, 401, 417, 432, 434, 434, 440, 445, 452, 456, 461, 465, 466, 472, 473, 474, 476, 488, 561, 600, 607, 628, 646], "highest_longitudinal_frequency_at_gamma_cm-1": 648, "frequencies_at_zone_boundary_cm-1": {"q = (1/2, 0, 1/2)": [43, 43, 61, 61, 69, 69, 89, 89, 94, 94, 97, 97, 111, 111, 124, 124, 128, 128, 136, 136, 146, 146, 150, 150, 155, 155, 161, 161, 176, 176, 188, 188, 198, 198, 207, 207, 221, 221, 225, 225, 229, 229, 246, 246, 258, 258, 266, 266, 278, 278, 292, 292, 307, 307, 313, 313, 316, 316, 335, 335, 361, 361, 402, 402, 434, 434, 438, 438, 448, 448, 456, 456, 464, 464, 469, 469, 476, 476, 595, 595, 619, 619, 641, 641], "q = (1/2, 1/2, 0)": [43, 50, 59, 74, 79, 79, 81, 86, 91, 91, 96, 97, 110, 113, 118, 123, 124, 125, 126, 144, 146, 146, 150, 155, 159, 160, 165, 167, 169, 173, 184, 198, 201, 203, 205, 208, 216, 219, 222, 222, 229, 240, 242, 250, 251, 252, 255, 263, 268, 285, 302, 304, 304, 306, 306, 310, 313, 323, 335, 343, 358, 361, 400, 405, 433, 438, 440, 442, 444, 446, 457, 457, 463, 464, 465, 469, 470, 481, 587, 602, 616, 631, 634, 640], "q = (0, 1/2, 1/2)": [52, 52, 58, 58, 75, 75, 81, 81, 85, 85, 103, 103, 110, 110, 117, 117, 122, 122, 124, 124, 136, 136, 143, 143, 150, 150, 173, 173, 186, 186, 198, 198, 206, 206, 212, 212, 217, 217, 226, 226, 237, 237, 243, 243, 254, 254, 264, 264, 267, 267, 284, 284, 302, 302, 312, 312, 324, 324, 331, 331, 368, 368, 404, 404, 436, 436, 440, 440, 450, 450, 455, 455, 462, 462, 470, 470, 481, 481, 596, 596, 608, 608, 640, 640], "q = (0, 0, 1)": [55, 57, 63, 70, 73, 76, 79, 90, 90, 94, 94, 95, 101, 112, 115, 117, 117, 122, 122, 129, 145, 146, 152, 156, 161, 165, 169, 179, 181, 200, 201, 202, 203, 204, 208, 209, 210, 213, 217, 232, 235, 242, 248, 250, 253, 254, 255, 257, 268, 271, 272, 276, 288, 309, 315, 315, 316, 321, 328, 348, 359, 366, 402, 415, 430, 434, 435, 436, 442, 448, 455, 461, 466, 467, 469, 470, 471, 488, 585, 595, 611, 627, 644, 647]}, "dispersion_cm-1": {"(ζ, 0, 0)": {"ζ = 0": [0, 0, 0, 32, 52, 53, 73, 85, 93, 98, 99, 101, 102, 106, 106, 109, 114, 118, 126, 130, 134, 142, 145, 150, 165, 169, 172, 177, 184, 184, 189, 194, 203, 203, 206, 212, 215, 218, 218, 226, 227, 233, 252, 254, 259, 261, 266, 267, 276, 277, 281, 291, 308, 310, 312, 315, 323, 323, 325, 352, 356, 359, 401, 419, 432, 434, 434, 440, 445, 452, 456, 461, 465, 466, 473, 474, 475, 476, 561, 598, 607, 628, 637, 646], "ζ = 1/2*": [27, 40, 62, 69, 74, 82, 85, 88, 94, 94, 96, 96, 103, 115, 121, 124, 128, 129, 134, 141, 143, 146, 147, 151, 155, 159, 162, 165, 167, 179, 182, 190, 200, 202, 202, 214, 214, 215, 225, 225, 233, 237, 241, 249, 257, 262, 264, 266, 272, 286, 290, 299, 302, 306, 310, 315, 317, 319, 332, 339, 361, 361, 401, 403, 434, 435, 437, 438, 444, 453, 455, 459, 461, 464, 465, 472, 474, 478, 590, 600, 615, 622, 638, 646], "ζ = 1": [55, 57, 63, 70, 73, 76, 79, 90, 90, 94, 94, 95, 101, 112, 115, 117, 117, 122, 122, 129, 145, 146, 152, 156, 161, 165, 169, 179, 181, 200, 201, 202, 203, 204, 208, 209, 210, 213, 217, 232, 235, 242, 248, 250, 253, 254, 255, 257, 268, 271, 272, 276, 288, 309, 315, 315, 316, 321, 328, 348, 359, 366, 402, 415, 430, 434, 435, 436, 442, 448, 455, 461, 466, 467, 469, 470, 471, 488, 585, 595, 611, 627, 644, 647]}, "(0, ζ, 0)": {"ζ = 0": [0, 0, 0, 32, 52, 53, 73, 85, 94, 98, 99, 101, 102, 106, 106, 109, 114, 118, 126, 130, 134, 142, 145, 150, 163, 172, 177, 184, 184, 189, 191, 194, 196, 203, 206, 210, 215, 216, 218, 227, 230, 233, 244, 252, 254, 259, 266, 267, 276, 277, 279, 288, 291, 310, 312, 315, 323, 323, 325, 351, 359, 361, 401, 417, 432, 434, 434, 440, 445, 452, 456, 461, 466, 466, 472, 474, 476, 488, 561, 600, 607, 628, 633, 648], "ζ = 1/2*": [43, 51, 61, 69, 75, 77, 84, 87, 88, 92, 96, 101, 101, 103, 111, 116, 120, 122, 123, 126, 129, 138, 142, 145, 147, 162, 164, 178, 187, 190, 197, 198, 204, 211, 212, 214, 216, 217, 222, 228, 234, 237, 240, 244, 252, 257, 264, 267, 267, 278, 281, 286, 286, 310, 310, 314, 323, 325, 328, 334, 369, 369, 403, 405, 433, 438, 440, 442, 445, 448, 454, 455, 461, 467, 469, 469, 479, 482, 592, 595, 602, 623, 639, 646], "ζ = 1": [55, 57, 63, 70, 73, 76, 79, 90, 90, 94, 94, 95, 101, 112, 115, 117, 117, 122, 122, 129, 145, 146, 152, 156, 161, 165, 169, 179, 181, 200, 201, 202, 203, 204, 208, 209, 210, 213, 217, 232, 235, 242, 248, 250, 253, 254, 255, 257, 268, 271, 272, 276, 288, 309, 315, 315, 316, 321, 328, 348, 359, 366, 402, 415, 430, 434, 435, 436, 442, 448, 455, 461, 466, 467, 469, 470, 471, 488, 585, 595, 611, 627, 644, 647]}, "(0, 0, ζ)": {"ζ = 0": [0, 0, 0, 32, 52, 53, 74, 85, 93, 98, 99, 101, 102, 106, 106, 109, 114, 118, 126, 130, 134, 142, 150, 163, 169, 172, 177, 184, 184, 185, 189, 195, 196, 203, 206, 210, 212, 215, 218, 226, 227, 230, 233, 252, 254, 261, 263, 266, 267, 276, 277, 288, 294, 310, 312, 315, 323, 323, 325, 351, 356, 359, 401, 417, 432, 434, 437, 440, 445, 452, 456, 465, 466, 472, 473, 474, 476, 488, 561, 600, 607, 615, 628, 646], "ζ = 1/2*": [44, 52, 53, 60, 66, 68, 72, 78, 87, 92, 97, 100, 102, 103, 110, 113, 115, 119, 125, 126, 130, 149, 159, 161, 169, 170, 173, 176, 186, 191, 193, 198, 200, 204, 208, 210, 210, 219, 219, 225, 229, 235, 237, 250, 254, 255, 262, 262, 267, 273, 277, 284, 301, 301, 311, 314, 321, 322, 327, 349, 358, 362, 401, 416, 431, 432, 436, 440, 445, 446, 455, 464, 465, 467, 470, 475, 475, 488, 580, 593, 605, 624, 634, 646], "ζ = 1": [55, 57, 63, 70, 73, 76, 79, 90, 90, 94, 94, 95, 101, 112, 115, 117, 117, 122, 122, 129, 145, 146, 152, 156, 161, 165, 169, 179, 181, 200, 201, 202, 203, 204, 208, 209, 210, 213, 217, 232, 235, 242, 248, 250, 253, 254, 255, 257, 268, 271, 272, 276, 288, 309, 315, 315, 316, 321, 328, 348, 359, 366, 402, 415, 430, 434, 435, 436, 442, 448, 455, 461, 466, 467, 469, 470, 471, 488, 585, 595, 611, 627, 644, 647]}}, "density_of_states": {"bin_width_cm-1": 40, "percent_of_modes": [1, 7, 12, 11, 8, 12, 9, 8, 4, 2, 6, 12, 0, 0, 2, 4, 1]}, "mean_frequency_cm-1": 272, "mean_frequency_by_element_cm-1": {"Pr": 154, "Zr": 261, "F": 284}, "debye_temperature_of_the_mean_frequency_K": 521, "widest_gap_cm-1": 73, "branch_groups": [{"branches": 62, "range_cm-1": [0, 369], "kinetic_energy_percent": {"F": 75, "Zr": 16}}, {"branches": 2, "range_cm-1": [399, 419], "kinetic_energy_percent": {"F": 96}}, {"branches": 14, "range_cm-1": [430, 488], "kinetic_energy_percent": {"F": 88, "Zr": 12}}, {"branches": 6, "range_cm-1": [561, 649], "kinetic_energy_percent": {"F": 92}}], "zero_point_energy_meV_per_atom": 50.5, "vibrational_free_energy_meV_per_atom": {"50 K": 50, "100 K": 48, "200 K": 35, "298 K": 13, "600 K": -93, "1000 K": -291}, "vibrational_entropy_J_per_K_mol_atoms": {"50 K": 2.2, "100 K": 7.3, "200 K": 17.3, "298 K": 25.1, "600 K": 41.0, "1000 K": 53.4}, "isochoric_heat_capacity_J_per_K_mol_atoms": {"50 K": 4.5, "100 K": 10.7, "200 K": 18.0, "298 K": 21.1, "600 K": 23.8, "1000 K": 24.5}, "isochoric_specific_heat_at_298_K_J_per_g_K": 0.555, "mean_on_site_force_constant_N_per_m": {"Pr": 243, "Zr": 469, "F": 120}, "rms_displacement_along_one_axis_at_298_K_Å": {"Pr": 0.069, "Zr": 0.068, "F": 0.136}, "rms_displacement_along_one_axis_at_0_K_Å": {"Pr": 0.031, "Zr": 0.033, "F": 0.069}, "rms_displacement_by_axis_at_298_K_Å": {"Pr": {"a": 0.07, "b": 0.069, "c": 0.067}, "Zr": {"a": 0.057, "b": 0.061, "c": 0.083}, "F": {"a": 0.118, "b": 0.131, "c": 0.157}}}, "ground_state": {"method": "r²SCAN", "program": "our DFT code", "energy_above_hull_meV_per_atom": 10, "magnetic_order_without_4f_moments": "none"}, "notes_on_the_results": {"notes": ["The zone's boundary is listed only where a wave doubles the cell. The softest mode there has 81% of its kinetic energy on F and 11% on Zr. F moves furthest."]}, "run_times": {"this_property": ["Our DFT code, r²SCAN single point (28 atoms, 32 k-points): 25 s on 4 vCPUs (AMD EPYC).", "Our DFT code, r²SCAN single point, 107 runs: from 9 s (28 atoms, 32 k-points) to 29 s (56 atoms, 16 k-points) on 16 vCPUs (AMD EPYC), summing to 37 min.", "Our DFT code, r²SCAN DFPT permittivity and Born charges with their ground state (28 atoms, 3×3×3 k-mesh): 2.5 min on 16 vCPUs (AMD EPYC).", "phonopy, phonon spectrum and thermal properties from given force constants (28 atoms): 20 s on 4 vCPUs (Intel Xeon).", "phonopy, phonon density of states from given force constants (28 atoms): 7 s on 4 vCPUs (Intel Xeon).", "phonopy, phonon dispersion from given force constants (28 atoms): 2 s on 4 vCPUs (Intel Xeon).", "Together these used 11 vCPU-hours."]}}